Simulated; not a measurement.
{"formula": "PbB4O7", "space_group": "Pmn2_1", "property": "point defect", "of": {"defect": "O vacancy", "site": ["O", "2a", 0, 0.7641, 0.3852]}, "method": {"name": "HSE06 supercell at one k-point, with the atoms held where r²SCAN left them after a search in PBEsol, and corrected for its size", "program": "VASP 6.6.1, with our DFT code for the band gap and the permittivities, and pydefect 0.10.1 for the correction", "known_error": "Seven anion vacancies' levels were 0.5 eV from measured ones on average."}, "notes": ["In such a compound of Pb, HSE06's gap may be too wide as well as too narrow, and the levels' depths err with it.", "The remaining notes are on the crystal's structure and ground state.", "The gap in r²SCAN is typically 20 to 30% too narrow, by our tests.", "With spin–orbit coupling a gap in r²SCAN is usually too narrow, so it needn't be nearer the real one than the gap without."], "caution": "Some of these results are doubtful; see the notes after them.", "values": {"host_band_gap_eV": 5.63, "stable_charges": [2, 0], "further_charges_may_be_stable": true, "transition_levels": [{"charges": "+2/0", "above_valence_band_eV": 3.66, "below_conduction_band_eV": 1.96}]}, "structure": {"cell": {"a": 10.858, "b": 4.46, "c": 4.249}, "sites": [["Pb", "2a", 0, 0.1962, 0], ["B", "4b", 0.1221, 0.6741, 0.4926], ["B", "4b", 0.2485, 0.8233, 0.9653], ["O", "2a", 0, 0.7641, 0.3852], ["O", "4b", 0.1367, 0.7304, 0.8245], ["O", "4b", 0.1446, 0.3609, 0.419], ["O", "4b", 0.2194, 0.872, 0.3197]], "relaxed_in": "r²SCAN", "starting_structure": "a measured one from the Crystallography Open Database"}, "ground_state": {"method": "r²SCAN", "program": "our DFT code", "energy_above_hull_meV_per_atom": 0, "magnetic_order": "none"}, "notes_on_the_results": {"notes": ["Charges from +2 to 0 were calculated, in a supercell of 120 atoms whose images lie 9.6 Å apart. There, at one mean-value k-point, away from Γ, VASP relaxed nine defect structures with PBEsol, and then, with r²SCAN, the best at each charge that the defect held. A relaxation stops, often at its first step in the second functional, once it is predicted to gain under 4 meV more in the first or 8 meV in the second, and that gain is counted. One that runs out of steps may have up to 50 meV left. The size correction (after Kumagai and Oba) uses a static permittivity of 12 to 22 by axis. Of three sites it is on the one that is lowest at a charge of +2, by 0.09 and 0.28 eV in PBEsol. Its other charges were started only there, and on another site its levels may differ. Of the four sites that O has, only three were calculated.", "VASP then ran HSE06 on three of the defect's structures and on the perfect cell, with the atoms held. Those are the states that were stable in r²SCAN or might become so, and the hybrid hasn't tested any other charge. The valence-band top is the perfect cell's highest level, moved by r²SCAN's step from its k-point to the true top, and the gap of 5.6 eV is HSE06's by our DFT code. These values leave out spin–orbit coupling, which narrows the ground state's gap by 0.58 eV.", "As the Fermi level rises through the gap, the defect's charge goes from +2 to 0. (+2/0) lies 3.66 eV above the valence-band top and 1.96 eV below the conduction-band bottom. It takes more than one electron at once (negative U), and there the charge +1 lies 0.40 eV higher. No negative state was found to be stable in the gap.", "Counting from the valence-band top, the study from r²SCAN's energies, in the same gap, has (+2/0) at 3.59 eV.", "At a charge of +2, its 2 nearest B (at first 1.46 Å away) move about 0.5 Å outwards. At a charge of 0, its 2 nearest B (at first 1.46 Å away) move about 0.15 Å inwards.", "No run was made at a negative charge, since the search stops where PBEsol shows no level of the defect's own for more electrons, so such a state isn't ruled out."]}, "run_times": {"this_property": ["Our DFT code, r²SCAN single point (24 atoms, 60 k-points): 11 s on 4 vCPUs (AMD EPYC).", "Our DFT code, HSE06 single point with band energies (24 atoms, 36 k-points, bands at 3 k-points): 42 s on 16 vCPUs (AMD EPYC).", "Our DFT code, r²SCAN single point with band energies (24 atoms, 147 k-points, bands at 4 k-points): 23 s on 4 vCPUs (Intel Xeon).", "Our DFT code, r²SCAN DFPT Γ-point phonons, permittivity and Born charges with their ground state (24 atoms, 60 k-points, further k-points of its own for the field's response): 50 s on 16 vCPUs (AMD EPYC).", "pydefect, finite-size charge corrections, 10 runs: 2 to 4 s each on 4 vCPUs (AMD EPYC), summing to 26 s.", "Its runs, timed or not, include those on the perfect crystal, and the semilocal search for the defect's structures."]}}